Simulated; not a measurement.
{"formula": "La2CuAg3Sn4", "space_group": "P-4m2", "property": "orbital make-up of the electronic states", "method": {"name": "r²SCAN, with Löwdin's projections of the states", "program": "our DFT code", "known_error": "In our tests on 61 crystals, our DFT code and VASP agreed within 0.05 eV on a centre and 1 point on a share nine times in ten, but another choice of orbitals often changes a share by 10 to 60% of itself, and typically moves a centre by 0.1 eV, or by 0.3 for an early metal's d and 0.7 for a metal's p."}, "notes": ["Our DFT code projects the states on free atoms' orbitals, made orthogonal by Löwdin's method, and our own script averages over energy, so counts and shares are approximate.", "A shell's centre is the mean energy of the middle 80% of its filled states, over all its element's atoms, and its marks are the means around their 10% and 90% points. Its count includes its share of the bonds, so a formally empty shell has one too.", "Energies are from the Fermi level, and states are counted down to −12 eV, or −17 for La 5d, Sn 5s and Sn 5p. A shell may have gaps between its marks, so its centre is a mean and needn't be a level. Weight in a distant band can pull a mark far out, and the centre too.", "Densities of states are of both spins, and are converged to about 5%, except beside narrow peaks and in dips. Those at the Fermi level are averaged over about 0.1 eV, so beside a steep edge they take in its tail.", "The rest of the states lies in shells that aren't named, such as most elements' outer s, or in no orbital, as between the atoms. Most metals' empty p shells aren't projected on, so their neighbours' counts and shares take in part of that weight.", "The d shell of La is wide enough to take in part of the neighbours' states, so its weight in the filled states and at the Fermi level can be too high.", "The f shell of La is empty in the free atom, so its count is mixed in from other states, and its weight in the filled states and at the Fermi level depends much on the projection.", "These states are calculated without spin–orbit coupling, which would split Sn 5p."], "values": {"filled_shells": {"La 5d": {"electrons_per_atom": 2.1, "centre_eV": -2.09, "lower_mark_eV": -6.6, "upper_mark_eV": -0.3}, "La 4f": {"electrons_per_atom": 0.2, "centre_eV": -1.39, "lower_mark_eV": -4.8, "upper_mark_eV": -0.1}, "Cu 3d": {"electrons_per_atom": 9.7, "centre_eV": -2.93, "lower_mark_eV": -3.4, "upper_mark_eV": -2.1}, "Ag 4d": {"electrons_per_atom": 9.7, "centre_eV": -5.45, "lower_mark_eV": -6.1, "upper_mark_eV": -4.4}, "Sn 5s": {"electrons_per_atom": 1.5, "centre_eV": -7.52, "lower_mark_eV": -9.5, "upper_mark_eV": -2.6}, "Sn 5p": {"electrons_per_atom": 3.0, "centre_eV": -2.76, "lower_mark_eV": -6.2, "upper_mark_eV": -0.6}}, "states_at_the_fermi_level_per_eV_per_atom": 0.38, "mean_states_per_eV_per_atom_in_ranges_from_the_fermi_level": {"−1.5 to 0 eV": 0.52, "−0.3 to 0 eV": 0.43, "0 to 0.3 eV": 0.37, "0 to 1.5 eV": 0.43}, "shares_at_the_fermi_level_percent": {"Sn 5p": 42, "La 5d": 31, "La 4f": 6, "Ag 4d": 6, "Sn 5s": 5, "Cu 3d": 3, "the rest": 7}, "states_at_the_fermi_level_per_eV_per_atom_of_its_element": {"La 5d": 0.58, "La 4f": 0.11, "Cu 3d": 0.11, "Ag 4d": 0.071, "Sn 5s": 0.051, "Sn 5p": 0.39}}, "structure": {"cell": {"a": 4.583, "c": 11.426}, "sites": [["La", "2g", 0, 0.5, 0.2317], ["Cu", "1a", 0, 0, 0], ["Ag", "1b", 0.5, 0.5, 0], ["Ag", "2g", 0, 0.5, 0.643], ["Sn", "1c", 0.5, 0.5, 0.5], ["Sn", "1d", 0, 0, 0.5], ["Sn", "2g", 0, 0.5, 0.8758]], "relaxed_in": "r²SCAN", "starting_structure": "a calculated one from the Alexandria database"}, "ground_state": {"method": "r²SCAN", "program": "our DFT code", "energy_above_hull_meV_per_atom": 44, "magnetic_order": "none"}, "notes_on_the_results": {"notes": ["Within 1.5 eV of the Fermi level the density of states, per eV and atom and averaged over about 0.1 eV, is highest (1.89) at the upper end of that range. Within 1.5 eV of the Fermi level it is lowest (0.078) at +0.65 eV."]}, "run_times": {"this_property": ["Our DFT code, r²SCAN single point with density of states (10 atoms, 192 k-points, 1,176-point k-mesh for the density of states): 43 s on 16 vCPUs (AMD EPYC)."]}}